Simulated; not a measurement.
{"formula": "PbSnTe2", "space_group": "R3m", "property": "refractive index and optical absorption", "method": {"name": "r²SCAN with spin–orbit coupling, by independent particles, with the shift that would give HSE06's gap without the coupling, and without excitons, local fields or phonons", "program": "dft", "known_error": "In our tests it missed 15 measured gaps of compounds of Tl, Pb or Bi by 0.4 eV on average, mostly too low, and eight refractive indices were 4% too high."}, "notes": ["Each transition is smeared by 0.1 eV, which limits how well an onset is placed.", "The remaining notes are on the crystal's structure and ground state.", "Without spin–orbit coupling, the gap in r²SCAN+rVV10 of a compound of Pb, Bi or Po can be far wider than the real one, as it is in PbTe and Bi₂Te₃.", "With spin–orbit coupling a gap in r²SCAN+rVV10 is usually too narrow, so it needn't be nearer the real one than the gap without."], "caution": "Some of these results are doubtful; see the notes after them.", "values": {"refractive_index_at_long_wavelengths": 4.86, "electronic_permittivity": 23.7, "refractive_index_at_589_nm": 4.78, "refractive_index_at_589_nm_by_polarisation": {"across c": 4.9, "along c": 4.59}, "birefringence_at_long_wavelengths": 0.338, "birefringence_at_589_nm": 0.306, "abbe_number": null, "onset_of_direct_absorption_at_1_per_μm_eV": 0.6, "onset_above_band_gap_eV": 0.41, "onset_of_direct_absorption_at_10_per_μm_eV": 1.01, "direct_absorption_at_589_nm_per_μm": 66, "efficiency_of_an_ideal_solar_cell_0.5_μm_thick_by_direct_absorption_percent": 1.2}, "measured": ["Measured on Pb0.50Sn0.50Te (alloy, Fm-3m): electronic permittivity 39.3 (4.5e+20 carriers per cm³, 300 K, p-type, infrared reflectivity).", "Measured on Pb0.50Sn0.50Te (alloy, NaCl type, Fm-3m): electronic permittivity 39.3 (4.5e+20 carriers per cm³, 300 K, p-type, Drude fit, infrared reflectivity)."], "structure": {"cell": {"a": 4.42, "c": 24.235}, "sites": [["Pb", "3a", 0, 0, 0], ["Sn", "3a", 0, 0, 0.172], ["Te", "3a", 0, 0, 0.5937], ["Te", "3a", 0, 0, 0.7713]], "relaxed_in": "r²SCAN+rVV10", "starting_structure": "a calculated one from the Alexandria database"}, "ground_state": {"method": "r²SCAN+rVV10", "program": "dft", "energy_above_hull_meV_per_atom": 58, "magnetic_order": "none"}, "notes_on_the_results": {"notes": ["Every transition is moved up by 0.10 eV, which without the coupling would make the least direct gap 1.25 eV, as in HSE06. The coupling narrows r²SCAN's least direct gap by 0.69 eV, to 0.45 eV, which the shift makes 0.55 eV. It narrows r²SCAN's band gap by 0.33 eV, and the same change turns the 0.52 eV in HSE06 into 0.20 eV.", "Some polarisation reaches 1 per μm at 0.58 eV, and at 0.83 eV all of them do, a spread of 0.25 eV. By axis, it is first reached at 0.58 eV across c and 0.83 eV along c.", "Up to 8 eV, the mean ε₂, smoothed, has a peak of 29 at 2.1 eV.", "Light of 589 nm lies above the direct gap, so the index there is the real part of a complex one, which we haven't tested and which can change fast with the wavelength. The mean index doesn't rise from 656 nm to 486, where it is 5.30 and 3.88, so it has no Abbe number.", "Sunlight (AM1.5G) offers 69.0 mA/cm² above the band gap of 0.20 eV, of which a film 500 nm thick on a mirror, with no reflection at its front, absorbs 61.0 by direct transitions. With only the radiative loss of a perfect absorber with that gap, a film's efficiency would be 1.2%.", "Without the coupling, by the same functional and shift, absorption would reach 1 per μm at 1.25 eV, which is 0.73 eV above its band gap of 0.52 eV; at 589 nm the absorption would be 81 per μm and the index 5.53; a film's efficiency would be 8.7%.", "Local fields would lower the index and the absorption most for light polarised perpendicular to its layers. In our tests on four layered semiconductors, that index less the one within the layers was 0.2 to 0.6 too high, so a large birefringence may be half the real one, and a small one many times too small or of the wrong sign. The coupling could be strong enough here to have inverted the bands, which this crystal's symmetry wouldn't show. If it has, this isn't an ordinary insulator's spectrum.", "The remaining notes are on the crystal's structure and ground state.", "Another structure of this formula, one from the Materials Project in space group R-3m, lies 53 meV per atom below the crystal."]}, "run_times": {"this_property": ["r²SCAN single point, 2 runs (4 atoms): 5 s (75 k-points) and 8 s (338 k-points) on 4 vCPUs (AMD EPYC).", "r²SCAN single point with band energies, 4 runs (4 atoms, 196 k-points): from 7 s (bands at 26 k-points) to 13 s (bands at 99 k-points) on 4 vCPUs (AMD EPYC), summing to 36 s.", "HSE06 single point with band energies (4 atoms, 108 k-points, bands at 9 k-points): 20 s on 16 vCPUs (AMD EPYC).", "r²SCAN+SOC single point with band energies (4 atoms, 108 k-points, with a search for the band edges over many further k-points): 10 s on 16 vCPUs (AMD EPYC).", "r²SCAN+SOC ground state and band symmetries (4 atoms, 6×6×6 k-mesh): 15 s on 16 vCPUs (AMD EPYC).", "r²SCAN+SOC single point with independent-particle optics (4 atoms, 256 k-points, 16,384-point k-mesh for the optics, 50 empty bands): 22 min on 16 vCPUs (AMD EPYC).", "r²SCAN single point with independent-particle optics (4 atoms, 256 k-points, 16,384-point k-mesh for the optics, 25 empty bands): 2.7 min on 16 vCPUs (AMD EPYC).", "r²SCAN single point with independent-particle optics (4 atoms, 256 k-points, 25 empty bands): 2.6 min on 4 vCPUs (AMD EPYC).", "Together these used 7.1 vCPU-hours."]}}